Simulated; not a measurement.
{"formula": "Na2YInO4", "space_group": "P2/m", "property": "relaxed structure and formation energy", "method": {"name": "r²SCAN", "program": "dft", "known_error": "On oxides and halides in our tests, it missed measured formation enthalpies by 0.07 eV per atom and volumes by 1% on average. Its competing phases and elements may have used any of our builds. Put on one zero, their energies agreed within 0.13 meV per atom in nine of ten, but about one magnetic run in fifty ended in another state."}, "notes": ["A learned potential took the relaxation's first steps, and DFT finished it. No distortion of lower symmetry was looked for, except any that an order of spins or orbitals brings, so the crystal may be unstable against one.", "The hull is built from a list of measured and predicted phases of these elements, in the same method. Most of those were relaxed by a learned potential and then loosely by DFT, which in a few left the potential's cell as it was.", "In our tests the cohesive energies of 22 transition metals missed by 0.4 eV per atom on average, and a compound carries its elements' errors in proportion.", "A label such as Na1 counts that element's sites, in the structure's order.", "The formation energy is relative to bcc Na, hcp Y (ferromagnetic in r²SCAN, unlike the real metal; the moments lower that metal by about 40 meV per Y atom), tetragonal In and O₂ molecules.", "Our list of phases has no other structure of this formula, so none was compared.", "The gap in r²SCAN is typically 20 to 30% too narrow, by our tests."], "structure": {"cell": {"a": 5.71, "b": 3.33, "c": 5.828, "beta": 109.32}, "sites": [["Na", "1a", 0, 0, 0], ["Na", "1e", 0.5, 0.5, 0], ["Y", "1f", 0, 0.5, 0.5], ["In", "1g", 0.5, 0, 0.5], ["O", "2m", 0.2423, 0, 0.7159], ["O", "2n", 0.2696, 0.5, 0.2847]], "relaxed_in": "r²SCAN", "before_relaxation": {"source": "a calculated one from the Alexandria database", "space_group": "P2/m", "cell": {"a": 5.78, "b": 3.366, "c": 5.932, "beta": 109.28}, "sites": [["Na", "1a", 0, 0, 0], ["Na", "1e", 0.5, 0.5, 0], ["Y", "1f", 0, 0.5, 0.5], ["In", "1g", 0.5, 0, 0.5], ["O", "2m", 0.2399, 0, 0.7156], ["O", "2n", 0.269, 0.5, 0.2855]]}}, "values": {"formation_energy_eV_per_atom": -2.434, "energy_above_hull_meV_per_atom": 33, "cohesive_energy_eV_per_atom": 4.94, "band_gap_eV": 3.24, "gap_is_direct": false, "least_direct_gap_eV": 3.29, "density_g_per_cm3": 4.98, "volume_Å3_per_atom": 13.07, "magnetic_order": "none", "dimensions_of_bonding": 3, "is_polar": false, "nearest_neighbours_Å": {"In–O": 2.23, "Y–O": 2.26, "Na–O": 2.43}, "neighbours": {"Na1": "6 O (2 at 2.48 and 4 at 2.49 Å) [NaO₆ octahedron, angles 84 to 96°]", "Na2": "6 O (2 at 2.43 and 4 at 2.46 Å) [NaO₆ octahedron, angles 83 to 97°]", "Y": "6 O (4 at 2.26 and 2 at 2.29 Å) [YO₆ octahedron, angles 85 to 95°]", "In": "6 O at 2.23 Å [InO₆ octahedron, angles 84 to 96°]", "O1": "1 In at 2.23 Å, 2 Y at 2.26 Å and 3 Na (2 at 2.46 and 1 at 2.48 Å)", "O2": "2 In at 2.23 Å, 1 Y at 2.29 Å and 3 Na (1 at 2.43 and 2 at 2.49 Å)"}, "shortest_distances_of_other_pairs_Å": {"Na–Na": 3.31, "Y–In": 3.31, "Y–Y": 3.33, "In–In": 3.33, "Na–Y": 3.34, "Na–In": 3.34}, "lowest_mixture_of_other_formulas": [{"formula": "NaInO2", "space_group": "R-3m", "share_of_atoms": 0.5, "formation_energy_eV_per_atom": -1.88, "structure_is_from": "the Materials Project"}, {"formula": "NaYO2", "space_group": "C2/c", "share_of_atoms": 0.5, "formation_energy_eV_per_atom": -3.053, "structure_is_from": "the Materials Project"}], "energy_above_that_mixture_meV_per_atom": 33}, "notes_on_the_results": {"notes": ["Through its 6 O, Na1 shares edges with 6 Na, 4 Y and 2 In, and corners with 6 In. Through its 6 O, Na2 shares edges with 6 Na, 2 Y and 4 In, and corners with 6 Y. Through its 6 O, Y shares edges with 6 Na, 2 Y and 4 In, and corners with 6 Na. Through its 6 O, In shares edges with 6 Na, 4 Y and 2 In, and corners with 6 Na.", "No moments survive from a start with parallel spins.", "The band gap is indirect, from the zone-boundary point k = (0.5, 0, 0) to Γ. The least direct gap lies at Γ. Here k is in the reciprocal axes of the conventional cell."]}, "run_times": {"relaxation_and_ground_state": ["The learned potential PET-MAD, first guess at the structure, which DFT may not use (8 atoms): 8 s on 4 vCPUs (AMD EPYC).", "r²SCAN single point, 2 runs (8 atoms): 12 s (100 k-points, spin-polarised) and 17 s (378 k-points) on 4 vCPUs (Intel Xeon).", "r²SCAN relaxation (8 atoms, 100 k-points, 5 steps): 11 s on 4 vCPUs (Intel Xeon).", "r²SCAN single point with band energies, 2 runs (8 atoms, 100 k-points): 8 s (bands at 10 k-points) and 10 s (bands at 145 k-points) on 4 vCPUs (Intel Xeon).", "Together these used 4.4 vCPU-minutes."]}}